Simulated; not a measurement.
{"formula": "MnPd9Sn2", "space_group": "P4/mmm", "property": "relaxed structure and formation energy", "method": {"name": "r²SCAN", "program": "dft", "known_error": "On magnetic metals in our tests, it missed measured formation enthalpies by 0.08 eV per atom and volumes by 2% on average. Its competing phases and elements may have used any of our builds. Put on one zero, their energies agreed within 0.13 meV per atom in nine of ten, but about one magnetic run in fifty ended in another state."}, "notes": ["A learned potential took the relaxation's first steps, and DFT finished it. No distortion of lower symmetry was looked for, except any that an order of spins or orbitals brings, so the crystal may be unstable against one.", "The values with spin–orbit coupling rest on a further run, with no atom moved and the spins started along c. All the others leave it out.", "The hull is built from a list of measured and predicted phases of these elements, in the same method. Most of those were relaxed by a learned potential and then loosely by DFT, which in a few left the potential's cell as it was.", "In our tests the cohesive energies of 22 transition metals missed by 0.4 eV per atom on average, and a compound carries its elements' errors in proportion.", "The states at the Fermi level are averaged over about 0.1 eV.", "A label such as Pd1 counts that element's sites, in the structure's order.", "The formation energy is relative to antiferromagnetic δ-Mn (lower in r²SCAN than its usual form), fcc Pd (ferromagnetic in r²SCAN, unlike the real metal; the moments lower that metal by about 10 meV per Pd atom) and grey Sn.", "Our list of phases has no other structure of this formula, so none was compared.", "r²SCAN puts grey tin, the reference for Sn, about 0.1 eV per atom too far below white tin, the metal (against the real difference in Mehl et al., arXiv:2010.07168). So a metal's formation energy can be about 0.1 eV too high for each Sn atom, as our fit to measured intermetallics also finds, with a wide scatter. That changes its energy above the hull only where elemental Sn is a competing phase.", "r²SCAN can give a metal moments that are too large, or that the real one lacks, and can choose the wrong order."], "structure": {"cell": {"a": 3.983, "c": 11.834}, "sites": [["Mn", "1a", 0, 0, 0], ["Pd", "1c", 0.5, 0.5, 0], ["Pd", "2e", 0, 0.5, 0.5], ["Pd", "2h", 0.5, 0.5, 0.3316], ["Pd", "4i", 0, 0.5, 0.162], ["Sn", "2g", 0, 0, 0.3291]], "relaxed_in": "r²SCAN", "before_relaxation": {"source": "a calculated one from the Alexandria database", "space_group": "P4/mmm", "cell": {"a": 4.017, "c": 11.905}, "sites": [["Mn", "1a", 0, 0, 0], ["Pd", "1c", 0.5, 0.5, 0], ["Pd", "2e", 0, 0.5, 0.5], ["Pd", "2h", 0.5, 0.5, 0.3311], ["Pd", "4i", 0, 0.5, 0.1607], ["Sn", "2g", 0, 0, 0.3284]]}}, "values": {"formation_energy_eV_per_atom": -0.441, "energy_above_hull_meV_per_atom": 14, "cohesive_energy_eV_per_atom": 4.33, "band_gap_eV": 0.0, "states_at_fermi_level_per_eV_per_atom": 0.58, "unenhanced_sommerfeld_coefficient_mJ_per_K2_per_mol_of_atoms": 1.37, "density_g_per_cm3": 11.06, "volume_Å3_per_atom": 15.65, "magnetic_order": "ferromagnetic", "kind_of_order_is_decided_in_this_method": true, "net_moment_μB_per_formula_unit": 4.87, "formation_energy_with_spin_orbit_eV_per_atom": -0.436, "band_gap_with_spin_orbit_eV": 0.0, "states_at_fermi_level_with_spin_orbit_per_eV_per_atom": 0.57, "dimensions_of_bonding": 3, "is_polar": false, "nearest_neighbours_Å": {"Mn–Pd": 2.76, "Pd–Pd": 2.76, "Pd–Sn": 2.81}, "neighbours": {"Mn": "12 Pd (8 at 2.76 and 4 at 2.82 Å) [cuboctahedron]", "Pd1": "8 Pd at 2.76 Å and 4 Mn at 2.82 Å [cuboctahedron]", "Pd2": "8 Pd at 2.82 Å and 4 Sn at 2.84 Å [cuboctahedron]", "Pd3": "4 Sn at 2.82 Å and 8 Pd (4 at 2.82 and 4 at 2.83 Å) [cuboctahedron]", "Pd4": "2 Mn at 2.76 Å, 8 Pd (2 at 2.76, 4 at 2.82 and 2 at 2.83 Å) and 2 Sn at 2.81 Å [cuboctahedron]", "Sn": "12 Pd (4 at 2.81, 4 at 2.82 and 4 at 2.84 Å) [cuboctahedron]"}, "shortest_distances_of_other_pairs_Å": {"Mn–Sn": 3.89, "Mn–Mn": 3.98, "Sn–Sn": 3.98}, "lowest_mixture_of_other_formulas": [{"formula": "Pd3Sn", "space_group": "Pm-3m", "share_of_atoms": 0.667, "formation_energy_eV_per_atom": -0.5, "structure_is_from": "the Materials Project"}, {"formula": "MnPd3", "space_group": "I4/mmm", "share_of_atoms": 0.333, "formation_energy_eV_per_atom": -0.364, "structure_is_from": "the Materials Project"}], "energy_above_that_mixture_meV_per_atom": 14}, "notes_on_the_results": {"notes": ["The relaxed crystal is itself among the listed phases, one from Alexandria."]}, "run_times": {"relaxation_and_ground_state": ["The learned potential PET-OMat, first guess at the structure, which DFT may not use (12 atoms): 8 s on 4 vCPUs (AMD EPYC).", "r²SCAN single point, 5 runs (12 atoms, spin-polarised): from 10 s (50 k-points) to 21 s (256 k-points, light settings) on 4 vCPUs (AMD EPYC), summing to 89 s.", "r²SCAN single point, 9 runs (spin-polarised): from 12 s (12 atoms, 486 k-points) to 73 s (48 atoms, 64 k-points, light settings) on 16 vCPUs (AMD EPYC), summing to 4.0 min.", "r²SCAN relaxation (12 atoms, 196 k-points, spin-polarised, 5 steps): 18 s on 16 vCPUs (AMD EPYC).", "r²SCAN single point with band energies (12 atoms, 648 k-points, bands at 126 k-points, spin-polarised): 32 s on 16 vCPUs (AMD EPYC).", "r²SCAN single point with density of states (12 atoms, 150 k-points, 1,200-point k-mesh for the density of states, spin-polarised): 21 s on 16 vCPUs (AMD EPYC).", "r²SCAN+SOC single point with density of states (12 atoms, 150 k-points, 1,200-point k-mesh for the density of states): 54 s on 16 vCPUs (AMD EPYC).", "Together these used 1.7 vCPU-hours."]}}